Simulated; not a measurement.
{"formula": "MoCrRhIr", "space_group": "Pmmm", "property": "magnetocrystalline anisotropy and orbital moments", "method": {"name": "r²SCAN with spin–orbit coupling, in the projected form, by second variation, summed by tetrahedra", "program": "dft", "known_error": "On 20 ferromagnetic metals in our tests, given their measured structures and orders, it had the measured easy direction for 16 and the anisotropy constant within a factor of two for 10, but another order can reverse its sign. r²SCAN has no unique form for spins that can tilt. On 60 random magnets with small cells, in the DFT code but with smearing, older PAW data and coarser k-meshes, the spin–orbit part in its multicollinear form, which we trust less, differed from the projected form's by a median of 21%, and had the other sign for 6. In the projected form, second variation came within 10% of self-consistent runs for 56 of the 58 of those that had both."}, "notes": ["The anisotropy field is 2K/M, the magnetic hardness is √(K/μ₀M²), and the bound on the energy product is for a coercivity as large as that field.", "With so heavy an element, second variation can be a third off a self-consistent result.", "The anisotropy is for 0 K, and includes the dipolar energy. We haven't tested the orbital moments against measurements.", "The remaining notes are on the crystal's structure and ground state.", "r²SCAN puts the magnetic metals Cr, Fe and Co too low in energy beside many of their compounds, so one that has been made can seem unstable, most of all where that element is among its competing phases.", "r²SCAN can give a metal moments that are too large, or that the real one lacks, and can choose the wrong order."], "values": {"anisotropy_constant_MJ_per_m3": 4.92, "anisotropy_energy_meV_per_magnetic_atom": 1.7, "easy_axis": "b", "hard_axis": "a", "direction_is_clear_of_the_k_point_error": true, "anisotropy_field_T": 38, "magnetic_hardness_parameter": 7.57, "bound_on_the_energy_product_kJ_per_m3": 21, "spin_magnetisation_T": 0.33, "orbital_moments_μB": {"spins along b": {"Mo": -0.006, "Cr": 0.022, "Rh": 0.012, "Ir": 0.028}, "spins along c": {"Mo": -0.016, "Cr": 0.002, "Rh": 0.019, "Ir": 0.003}}}, "structure": {"cell": {"a": 3.793, "b": 3.838, "c": 3.865}, "sites": [["Mo", "1a", 0, 0, 0], ["Cr", "1g", 0, 0.5, 0.5], ["Rh", "1d", 0.5, 0, 0.5], ["Ir", "1f", 0.5, 0.5, 0]], "relaxed_in": "r²SCAN", "starting_structure": "a calculated one from the Alexandria database"}, "ground_state": {"method": "r²SCAN", "program": "dft", "energy_above_hull_meV_per_atom": 71, "magnetic_order": "ferrimagnetic"}, "notes_on_the_results": {"notes": ["Spin–orbit coupling is added to the collinear state by second variation. In r²SCAN the spin moments within atomic spheres are Mo −0.69, Cr 2.47, Rh −0.15, Ir −0.12 μB. The magnetic atoms are taken to be those of Cr.", "The easiest direction is b. Spins along c cost 1.73 meV per magnetic atom more, and along a, the hardest, 2.29. The barrier between the first two is K = 4.92 MJ/m³, to within about 0.16 from the k-points and how they are summed.", "In meV per magnetic atom, the energy along c less that along b is made of +1.74 from spin–orbit coupling in second variation with smearing, −0.01 from removing the smearing and +0.00 from the dipolar fields between the atoms (without a sample's shape). Half the change in each element's spin–orbit energy is Mo −0.06, Cr −0.22, Rh −0.39, Ir +2.50. That splits what two elements cause together equally between them, and would add up to the first part if second order were exact.", "Orbital moments are means over a site's atoms, projected on orthogonalised (Löwdin) atomic orbitals, in second variation, and positive where parallel to the atom's spin.", "The dipolar part is summed over the spin density of the run without spin–orbit coupling. It leaves out each atom's field on itself, taking an atom to be all the points that lie nearest to it.", "In its projected form, r²SCAN sees the spin density only along the direction that is being tested, so a tilt of the spins away from that direction has no exchange field.", "The finest k-mesh has 18,522 points. The directions' energies are summed on it by tetrahedra, which have no smearing but converge more slowly with the k-mesh. The density, the spin and orbital moments and the elements' shares have a Gaussian smearing of 0.1 eV. The PAW data and the cutoff, of 627 eV, are the defaults of the DFT code."]}, "run_times": {"this_property": ["r²SCAN single point (4 atoms, 686 k-points, spin-polarised): 18 s on 4 vCPUs (Intel Xeon).", "NumPy and SciPy, dipolar sum over the spin density: 2 s on 4 vCPUs (Intel Xeon).", "r²SCAN single point with force-theorem magnetic anisotropy, continued from the converged state, 2 runs (4 atoms, 686 k-points, spin-polarised): 2.9 min (5,488-point k-mesh for the non-self-consistent bands) and 6.0 min (18,522-point k-mesh for the non-self-consistent bands) on 4 vCPUs (Intel Xeon).", "Together these used 37 vCPU-minutes."]}}